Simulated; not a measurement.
{"defect": "interstitial H", "place": "8.0 Å from the electrode's outer plane at interface 1, in the orthorhombic Hf₀.₅Zr₀.₅O₂", "stack": "orthorhombic Hf₀.₅Zr₀.₅O₂ between TiN(111) electrodes", "series": ["Interstitial H, in a stack of orthorhombic Hf₀.₅Zr₀.₅O₂ between TiN(111) electrodes, by its depth", "Interstitials in the middle of the oxide, in a stack of orthorhombic Hf₀.₅Zr₀.₅O₂ between TiN(111) electrodes, by the element", "Interstitial H in the middle of the oxide, for orthorhombic Hf₀.₅Zr₀.₅O₂ between electrodes, by the electrode"], "model": "The clean cell has 356 atoms and an area of 160 Å², with sides of 15.2 and 10.5 Å. It repeats the electrode and the oxide with no vacuum, so it's a shorted capacitor with two interfaces, whose outer planes of metal are 17.9 Å apart. The electrode is 7 atomic planes of rock-salt TiN(111), ending in Ti. It's strained by +1.6% and +1.3% in the plane, to fit the oxide, which has r²SCAN's lattice. The oxide has its exact formula, with no further oxygen for the electrode. Its interior is polarised across the layers, from interface 2 towards interface 1, and its planes of Hf and Zr alternate. From interface 1 to 2, its planes of 12 cations have 12, 24, 24, 24, 24, 24 and 12 O atoms before, between and after them. The learned potential PET-MAD annealed its faces from 2200 K, with springs that kept the electrode whole and the layers from mixing. r²SCAN took the lowest of 3 such stacks, tried 28 local disturbances on it (none of the last round lowered it by over 0.06 eV), and relaxed its atoms and period. It is one model, and a real interface has many structures.", "method": "Plane-wave PAW DFT, with waves that fade out about a cutoff of 510 eV and end at 561, a shifted 2×2×1 k-mesh and 0.2 eV of Gaussian smearing, extrapolated to none. The meta-GGA r²SCAN and the screened hybrid HSE06 each relaxed all the atoms, and the meta-GGA LAK is a single point on r²SCAN's structures. Each functional's last run had a search for lower electronic states, and a free spin unless a note says otherwise. A hybrid gives the oxide the widest gap of these, and is the least suited to the metal. The learned potential PET-MAD relaxed 28 starts at this site. r²SCAN relaxed 4 of the resulting forms, and then the lowest with its ions moved as for a higher and a lower charge. HSE06 began from r²SCAN's lowest, from any near rival of another charge, and with those moves if a level lay near the Fermi level. Before r²SCAN's lowest form was chosen, another learned potential relaxed 64 distortions of the best so far, and r²SCAN relaxed 1 of the new forms that it gave. The lattice is the clean stack's. Every formation energy includes r²SCAN's step to a 4×4×1 mesh, which is +0.01 eV. The oxide's band edges are its bulk's in the same functional, lined up by the potential at its inner atoms. The cell is neutral, so any charge on the defect comes from the electrodes, whose Fermi level sets it. Every value is for this cell's 6.3 × 10¹³ defects per cm², with no correction to a lone defect. Inside the oxide that density favours smaller charges, lowers a positive defect's levels and raises a negative one's. No value has vibrations or temperature.", "known_errors": "Against 10 measured barriers for electrons, in stacks with stoichiometric interfaces, HSE06 was 1.34 eV off on average (42% of their size), mostly too low. That failed our check, as it did no better between like cases than predicting no change. Against 8 measured barriers for electrons, in stacks with oxidised interfaces, HSE06 was 0.80 eV off on average (25% of their size), mostly too low. That failed our check, as it did no better between like cases than predicting no change. A defect's shift of the barrier had the measured sign in 9 of 9 cases in HSE06, as a median over sites, though 7 of those medians were under 0.1 eV. No formation energy or size of a shift was checked. Where this model's barriers differ from a real gate's, a defect inside the oxide can take another charge there, and its energy differs by about its charge times that. In r²SCAN, doubling the cell's area (at one k-point) lowered the formation energies of charged defects inside the oxide by 0.07 to 0.21 eV in HfO₂ (four cases, averaging 3.5% of their mean size) and by 0.4 to 0.5 eV in SiO₂ (three, 23%). It moved two in amorphous Al₂O₃ by −0.1 and +0.7 eV, the second of which had rebuilt the small cell's glass, and two at an interface by up to 0.06 eV. A harder search, from other random starts, agreed within 0.02 eV in 22 of 23 sampled cases, and lowered one O vacancy in a glass by 1.4 eV (23%). Both used only PET-MAD. Further starts from another learned potential lowered 5 of 50 cases by over 0.1 eV, by a median of 0.4 eV (19%) and up to 4.8, and the method says whether this case had those. No search annealed, so a lower form can still be missed, above all in a glass.", "notes": ["In HSE06 the bonding also changed over 5 Å from the defect (O146–Zr158), which is particular to this model, and the bands' shifts include that dipole.", "In LAK and r²SCAN the oxide's inner atoms hold a little charge at the Fermi level, in the tails of the electrode's states or in states of their own.", "With a free spin HSE06 makes a false magnet of this electrode (0.10 μB on its average atom), so its values here have no spin.", "In LAK and r²SCAN the spins of far atoms differ from the clean stack's, which adds noise to that energy.", "Only places within 3 to 4 Å of one void were tried."], "conventions": "A formation energy exchanges atoms with H₂ molecules. Edges and peaks count from the Fermi level, and the near atoms' places from the defect, with z rising through the oxide from interface 1 to 2. The barrier runs from the Fermi level to the oxide's conduction edge, and HSE06's is for its own relaxed stack. The bands' shift fades towards a far electrode because the two are shorted. A peak is one in the density of Kohn–Sham states on the oxide's atoms near the defect, between −5 and +2.8 eV, and isn't a charge transition level. An orbital of both spins that lay wholly on those atoms would count as two states. The defect's charge state counts from the clean site, and is inferred from the count of electrons, the spin and the electrode's gain of Bader electrons, where those agree. Other charge states are given if they were found within 0.7 eV in r²SCAN, or 0.35 in HSE06. The electrode's gain is a tenth to four fifths of the charge, since the oxide's polarisation offsets part of it, and its outer layer can take part.", "formation_energy_eV": {"HSE06": 0.3, "LAK": 0.36, "r²SCAN": 0.36}, "inferred_charge_state": {"HSE06": "not clear", "LAK": "not clear", "r²SCAN": "not clear"}, "electron_barrier_of_the_clean_interface_eV": {"HSE06": 0.82, "LAK": 0.5, "r²SCAN": 0.49}, "agreement_of_the_functionals": {"formation_energy": "the same sign in all, with a spread of 0.06 eV, or 18% of its mean size"}, "relaxed_structure": {"HSE06": {"bonds_angstrom": {"H357": {"Hf272": 2.09, "Zr235": 2.13, "Zr236": 2.18}}, "new_bonds_between_host_atoms_angstrom": {"Hf198–O224": 2.14}, "broken_bonds_angstrom": {"O146–Zr158": 2.85, "O171–Hf198": 2.93}, "largest_move_of_a_host_atom_angstrom": {"within 5 Å": 0.77, "beyond": 0.3}, "near_atoms_angstrom": {"H357": [0.0, 0.0, 0.0], "Hf272": [0.42, 0.14, 2.04], "Zr235": [0.44, -2.06, -0.33], "O224": [-0.91, -0.79, -1.8], "Zr236": [-2.1, 0.43, -0.41], "O260": [-1.34, 1.05, 1.47], "O259": [-0.58, -1.65, 1.45], "O242": [1.92, -0.93, 0.91], "O238": [1.46, 1.76, 0.86], "O205": [1.75, -1.08, -1.66], "O202": [1.45, 1.49, -1.73], "O223": [-1.16, 2.11, -1.25], "Zr228": [2.82, 0.48, -0.43], "Hf200": [0.53, 0.11, -3.05], "Zr233": [0.45, 3.1, -0.4], "O248": [-3.23, -0.92, 0.82], "O221": [-1.21, -3.09, -1.02]}}, "r²SCAN": {"bonds_angstrom": {"H357": {"Zr235": 2.13, "Zr236": 2.14, "Hf272": 2.15}}, "new_bonds_between_host_atoms_angstrom": {"Zr161–O188": 2.63, "Hf198–O224": 2.18}, "largest_move_of_a_host_atom_angstrom": {"within 5 Å": 0.87, "beyond": 0.3}}}, "other_minima_without_the_electronic_search": {"r²SCAN": [{"eV_higher": 0.54, "bonded_to": "two Zr and one Hf"}, {"eV_higher": 1.71, "bonded_to": "one O"}, {"eV_higher": 1.85, "bonded_to": "one Hf, one O and one Zr"}]}, "electrons": {"HSE06": {"oxide_edges_nearest_the_defect_in_the_clean_stack_eV": {"valence": -4.78, "conduction": 0.79}, "those_edges_as_the_layer_of_defects_shifts_them_eV": {"valence": -4.75, "conduction": 0.82}, "peaks_that_it_adds_in_that_gap": [{"eV": -4.1, "state": "filled", "states_on_the_near_atoms": 1.7, "mostly_on": ["H357", "O259", "O260", "O224"]}], "bader_electrons_gained_by_the_electrode": -0.15, "bader_charges": {"H357": -0.55, "Hf272": 2.74, "Zr235": 2.69, "Zr236": 2.71}, "their_changes_from_the_clean_stack": {"Hf272": -0.05, "Zr235": -0.05, "Zr236": -0.03}, "shift_of_the_oxide's_bands_eV_by_distance_from_that_interface": {"4 Å": -0.02, "6 Å": -0.01, "10 Å": 0.03, "12 Å": 0.05, "14 Å": 0.04}}, "LAK": {"oxide_edges_nearest_the_defect_in_the_clean_stack_eV": {"valence": -4.06, "conduction": 0.52}, "those_edges_as_the_layer_of_defects_shifts_them_eV": {"valence": -4.05, "conduction": 0.53}, "peaks_that_it_adds_in_that_gap": [{"eV": -3.6, "state": "filled", "states_on_the_near_atoms": 1.7, "mostly_on": ["H357", "O259", "O224", "O260"]}], "bader_electrons_gained_by_the_electrode": 0.11, "bader_charges": {"H357": -0.59, "Zr235": 2.67, "Zr236": 2.69, "Hf272": 2.76}, "their_changes_from_the_clean_stack": {"Zr235": -0.05, "Zr236": -0.04, "Hf272": -0.03}, "spin_on_the_near_atoms_muB": 0.0, "shift_of_the_oxide's_bands_eV_by_distance_from_that_interface": {"4 Å": -0.03, "6 Å": 0.0, "10 Å": 0.03, "12 Å": 0.05, "14 Å": 0.04}}, "r²SCAN": {"oxide_edges_nearest_the_defect_in_the_clean_stack_eV": {"valence": -3.94, "conduction": 0.51}, "those_edges_as_the_layer_of_defects_shifts_them_eV": {"valence": -3.92, "conduction": 0.53}, "peaks_that_it_adds_in_that_gap": [{"eV": -3.43, "state": "filled", "states_on_the_near_atoms": 1.7, "mostly_on": ["H357", "O259", "O224", "O260"]}], "bader_electrons_gained_by_the_electrode": 0.1, "bader_charges": {"H357": -0.56, "Zr235": 2.64, "Zr236": 2.65, "Hf272": 2.71}, "their_changes_from_the_clean_stack": {"Zr235": -0.06, "Zr236": -0.04, "Hf272": -0.03}, "spin_on_the_near_atoms_muB": 0.0, "shift_of_the_oxide's_bands_eV_by_distance_from_that_interface": {"4 Å": -0.03, "6 Å": 0.0, "10 Å": 0.04, "12 Å": 0.05, "14 Å": 0.04}}}, "run_times": ["search of the defect's forms with the learned potential PET-MAD (357 atoms): 470 s on 16 vCPUs (AMD EPYC).", "relaxation with r²SCAN (356 atoms): 15 s on one H200.", "single point with r²SCAN, 2 runs (356 to 357 atoms): 2,245 to 3,447 s each on 32 vCPUs (AMD EPYC).", "relaxation with r²SCAN, 9 runs (356 to 357 atoms): 1,431 to 5,611 s each on 32 vCPUs (AMD EPYC, Intel Xeon).", "relaxations with a learned potential, and not DFT (357 atoms): 17 s on one shared H100.", "single point with r²SCAN (356 atoms): 243 s on one H200.", "single point with r²SCAN (357 atoms): 149 s on one H100.", "single point with HSE06, 2 runs (356 atoms): 126 to 2,699 s each on one H200.", "relaxation with HSE06, 3 runs (356 to 357 atoms): 76 to 113 s each on one H100.", "single point with HSE06, 2 runs (356 to 357 atoms): 142 to 143 s each on one H100.", "single point with LAK, 2 runs (356 to 357 atoms): 6,548 to 7,940 s each on 32 vCPUs (AMD EPYC, Intel Xeon)."]}